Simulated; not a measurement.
{"formula": "B2CS", "space_group": "I-42d", "property": "point defect", "of": {"defect": "P on C's site"}, "method": {"name": "r²SCAN supercell at one k-point, searched from several starting structures in PBEsol, corrected for its size, and set against HSE06's band edges", "program": "VASP 6.6.1, with our DFT code for the band edges and the permittivity, and pydefect 0.10.1 for the correction"}, "notes": ["Charges from +1 to −1 were calculated, in a supercell of 96 atoms whose images lie 9.7 Å apart. There, at one mean-value k-point, away from Γ, VASP relaxed seven defect structures with PBEsol, and then, with r²SCAN, the best at each charge that the defect held. A relaxation stops, often at its first step in the second functional, once it is predicted to gain under 4 meV more in the first or 8 meV in the second, and that gain is counted. One that runs out of steps may have up to 50 meV left. The size correction (after Kumagai and Oba) uses a static permittivity of 8.2 to 9.3 by axis.", "Only the nearest neighbours are listed, so longer bonds may be left out.", "The remaining notes are on the crystal's structure and ground state.", "The gap in r²SCAN is typically 20 to 30% too narrow, by our tests."], "caution": "Some of these results are doubtful; see the notes after them.", "structure": {"cell": {"a": 4.149, "c": 8.201}, "sites": [["B", "8d", 0.1853, 0.25, 0.125], ["C", "4a", 0, 0, 0], ["S", "4b", 0, 0, 0.5]], "relaxed_in": "r²SCAN", "starting_structure": "a calculated one from the Alexandria database"}, "values": {"host_band_gap_eV": 2.22, "stable_charges": [1, 0], "transition_levels": [{"charges": "+1/0", "above_valence_band_eV": 2.15, "below_conduction_band_eV": 0.07, "kind": "shallow donor"}], "formation_energy_with_fermi_level_at_valence_band_top_eV": {"+1": 0.52, "0": 2.67}, "formation_energy_with_fermi_level_in_mid_gap_eV": 1.63, "growth_for_these_energies": {"favours_the_defect": "most", "chemical_potentials_from_elements_at_0_K_eV": {"P": -0.81, "C": 0.0}, "in_equilibrium_with": ["the phases into which the crystal would decompose, in its place", "elemental C", "solid BS from our own calculations", "solid B₆S from our own calculations", "solid B₆P from the Materials Project"]}}, "ground_state": {"method": "r²SCAN", "program": "our DFT code", "energy_above_hull_meV_per_atom": 75, "magnetic_order": "none"}, "notes_on_the_results": {"notes": ["Aligned by the mean electrostatic potential, HSE06's valence-band top lies 0.47 eV below r²SCAN's, and its conduction-band bottom 0.12 eV above r²SCAN's, whose gap is 1.63 eV with the supercell's settings. Unless it is said below, a deep level stays put while those edges move, so its depth changes by that edge's shift.", "The level (+1/0) is shallow: no deeper state of its electron was found by a search that began in PBEsol, and a hydrogen-like model with a calculated band mass of 0.39 free-electron masses binds it by roughly 0.066 eV.", "At a charge of +1, it has 4 B at 1.90 Å, where C had 4 B at 1.65 Å.", "These energies put the crystal 75 meV per atom above its competing phases of other formulas, so it is taken as level with them, which narrows the chemical potentials' range or fixes them.", "At a charge of −1 the extra electrons spread widely from each of the search's usual starting structures that settled in PBEsol, whose conduction band lies too low. So two distorted starting structures were relaxed again at a k-point where that band lies 0.48 eV higher. None gave a settled structure with those electrons localised in the gap. A DX centre isn't ruled out.", "No growth is in equilibrium with so unstable a crystal. Its own atoms' chemical potentials are on average 0.07 eV higher than those that are used, and one element's may be many times that, which would shift the formation energies, but not the levels. The supercell's shape and volume were held, and the strain around this P reaches its images, so the formation energies may be too high or too low."], "on_the_method": {"known_error": "Twenty donors' levels were 0.15 eV from measured ones on average, but the seven deeper than 0.1 eV were 0.4 off and the worst 1.4; formation energies were 0.5 eV off for Schottky and Frenkel pairs, nearly all in halides, and a like calculation of neutral oxygen vacancies was 0.8 eV off."}}, "run_times": {"this_property": ["Our DFT code, r²SCAN single point (8 atoms, 128 k-points): 4 s on 4 vCPUs (Intel Xeon).", "Our DFT code, HSE06 single point with band energies (8 atoms, 147 k-points, bands at 1 k-point): 2.6 min on 16 vCPUs (Intel Xeon).", "Our DFT code, r²SCAN single point with band energies (8 atoms, 245 k-points, bands at 4 k-points): 5 s on 4 vCPUs (Intel Xeon).", "Our DFT code, r²SCAN DFPT Γ-point phonons, permittivity and Born charges with their ground state (8 atoms, 200 k-points, 11×11×11 k-mesh for the density and further k-points of its own for the field's response): 18 s on 16 vCPUs (AMD EPYC).", "pydefect, finite-size charge corrections, 6 runs: 2 to 3 s each on 4 vCPUs (AMD EPYC), summing to 15 s.", "Its runs, timed or not, include those on the perfect crystal, and any on an element, but not those behind its hull of competing phases."]}}